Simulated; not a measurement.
{"formula": "Sn2TeS3", "space_group": "C2/m", "property": "point defect", "of": {"defect": "Sb on Sn's site", "site": ["Sn", "4g", 0, 0.2456, 0]}, "method": {"name": "r²SCAN+rVV10 supercell at one k-point, searched from several starting structures in PBEsol, corrected for its size, and set against HSE06's band edges", "program": "VASP 6.6.1, with our DFT code for the band edges and the permittivity, and pydefect 0.10.1 for the correction"}, "notes": ["Charges from +1 to −1 were calculated, in a supercell of 48 atoms whose images lie 11.8 Å apart. There, at one mean-value k-point, away from Γ, VASP relaxed eleven defect structures with PBEsol, and then, with r²SCAN+rVV10, the best at each charge that the defect held. A relaxation stops, often at its first step in the second functional, once it is predicted to gain under 4 meV more in the first or 8 meV in the second, and that gain is counted. One that runs out of steps may have up to 50 meV left. The size correction (after Kumagai and Oba) uses a static permittivity of 8 to 20 by axis. Of two sites it is on the one that is lowest at a charge of +1, by 0.06 eV in PBEsol. Its other charges were started only there, and on another site its levels may differ.", "The remaining notes are on the crystal's structure and ground state.", "Without spin–orbit coupling, a narrow gap in r²SCAN+rVV10 of a compound of Sb, Te, Hg or Tl can be too wide as well as too narrow."], "caution": "Some of these results are doubtful; see the notes after them.", "structure": {"cell": {"a": 12.514, "b": 7.539, "c": 9.026, "beta": 133.59}, "sites": [["Sn", "4g", 0, 0.2456, 0], ["Sn", "4i", 0.2509, 0, 0.4963], ["Te", "4i", 0.4339, 0, 0.1658], ["S", "4i", 0.0287, 0, 0.8306], ["S", "8j", 0.2196, 0.2469, 0.6673]], "relaxed_in": "r²SCAN+rVV10", "starting_structure": "a calculated one from the Open Quantum Materials Database"}, "values": {"host_band_gap_eV": 1.06, "stable_charges": [1, 0, -1], "transition_levels": [{"charges": "+1/0", "above_valence_band_eV": 0.41, "below_conduction_band_eV": 0.65}, {"charges": "0/-1", "above_valence_band_eV": 0.59, "below_conduction_band_eV": 0.47}], "formation_energy_with_fermi_level_at_valence_band_top_eV": {"+1": 0.09, "0": 0.49, "-1": 1.08}, "formation_energy_with_fermi_level_in_mid_gap_eV": 0.49, "growth_for_these_energies": {"favours_the_defect": "most", "chemical_potentials_from_elements_at_0_K_eV": {"Sb": -0.33, "Sn": -0.59}, "in_equilibrium_with": ["the phases into which the crystal would decompose, in its place", "elemental Te", "solid Sn₃Te₄ from Alexandria", "solid SnSb₆Te₁₀ (structure by analogy)"]}, "unpaired_electrons": {"+1": 0, "0": 1, "-1": 0}, "capture_of_a_carrier": {"charge_before": -1, "captures": "hole", "zero_phonon_line_eV": 0.59, "relaxation_energy_eV": 0.15, "mean_phonon_energy_meV": 25, "huang_rhys_factor": 6.0, "classical_barrier_to_nonradiative_capture_eV": 0.31, "emission_peak_if_radiative_eV": 0.43, "emission_width_at_300_K_eV": 0.22}}, "ground_state": {"method": "r²SCAN+rVV10", "program": "our DFT code", "energy_above_hull_meV_per_atom": 40, "magnetic_order": "none"}, "notes_on_the_results": {"notes": ["Aligned by the mean electrostatic potential, HSE06's valence-band top lies 0.23 eV below r²SCAN+rVV10's, and its conduction-band bottom 0.15 eV above r²SCAN+rVV10's, whose gap is 0.67 eV with the supercell's settings. These values leave out spin–orbit coupling, which hardly changes the ground state's gap. Unless it is said below, a deep level stays put while those edges move, so its depth changes by that edge's shift.", "At a charge of +1, it has 4 S at 2.54 to 2.57 Å and 2 Te at 2.88 Å, where Sn had 4 S at 2.58 to 2.61 Å and 2 Te at 2.88 Å. At a charge of 0, with one unpaired electron and 54% of the atoms' spin on one Sb, two Te and two S, it has 4 S at 2.60 to 2.63 Å and 2 Te at 2.92 Å, where Sn had 4 S at 2.58 to 2.61 Å and 2 Te at 2.88 Å. At a charge of −1, it has 4 S at 2.66 to 2.69 Å and 2 Te at 2.97 Å, where Sn had 4 S at 2.58 to 2.61 Å and 2 Te at 2.88 Å.", "These energies put the crystal 40 meV per atom above its competing phases of other formulas, so it is taken as level with them, which narrows the chemical potentials' range or fixes them.", "At a charge of −1 the defect can capture a hole from the valence-band top, which frees 0.59 eV. The atoms then move, by 1.6 amu^½ Å in mass-weighted distance, and give 0.15 eV to phonons, so the emission peaks at 0.43 eV. Of that relaxation, 0.07 eV is the correction for the cell's size, mostly for the ions' polarisation beyond it. The motion and its forces are only those within the cell. By the forces that set off that motion, the phonons' mean energy is 25 meV, and so the Huang–Rhys factor is 6.0. That makes the band 0.15 eV wide at half its height in the cold, and 0.22 eV at 300 K. The two states' parabolas cross 0.31 eV up, which is the classical barrier to capture without light. Any error in HSE06's gap passes into these energies. Stiff modes rule the phonons' mean energy, so the Huang–Rhys factor is a lower bound. In our tests in GaN, this method's emission peaks were 0.15 to 0.9 eV too low.", "Not every starting structure settled in the search for a distortion that traps an electron at a charge of +1, so a lower state at a charge of 0 may have been missed.", "The charge 0 is stable by only 0.09 eV, which is within this method's error, so it may not be stable at all. Only the nearest neighbours are listed, so longer bonds may be left out.", "The remaining notes are on the crystal's structure and ground state.", "The crystal's relaxation moved far from the starting structure.", "The crystal's relaxation began in space group P-1 with 12 atoms in the primitive cell, and ended within 0.03 Å of the higher symmetry of space group C2/m."], "on_the_method": {"known_error": "Twenty donors' levels were 0.15 eV from measured ones on average, but the seven deeper than 0.1 eV were 0.4 off and the worst 1.4; formation energies were 0.5 eV off for Schottky and Frenkel pairs, nearly all in halides, and a like calculation of neutral oxygen vacancies was 0.8 eV off."}}, "run_times": {"this_property": ["Our DFT code, r²SCAN single point (12 atoms, 36 k-points): 10 s on 4 vCPUs (AMD EPYC).", "Our DFT code, r²SCAN single point (12 atoms, 5×5×5 k-mesh): 8 s on 16 vCPUs (AMD EPYC).", "Our DFT code, r²SCAN single point with band energies, 2 runs (12 atoms, 80 k-points): 12 s (bands at 53 k-points) and 18 s (bands at 247 k-points) on 16 vCPUs (AMD EPYC).", "Our DFT code, r²SCAN single point with band energies (12 atoms, 4×4×4 k-mesh, bands at 4 k-points): 14 s on 4 vCPUs (AMD EPYC).", "Our DFT code, HSE06 single point with band energies (12 atoms, 4×4×4 k-mesh, bands at 4 k-points): 2.6 min on 32 vCPUs (Intel Xeon).", "Our DFT code, r²SCAN DFPT Γ-point phonons, permittivity and Born charges with their ground state (12 atoms, 80 k-points, further k-points of its own for the field's response): 73 s on 16 vCPUs (AMD EPYC).", "pydefect, finite-size charge corrections, 12 runs: 2 to 4 s each on 4 vCPUs (Intel Xeon), summing to 28 s.", "Its runs, timed or not, include those on the perfect crystal, and any on an element, but not those behind its hull of competing phases."]}}